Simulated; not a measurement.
{"material": "amorphous Si₆₁Al₂₄Ca₁₅ oxynitride with 16% N", "nominal_atomic_percent": {"Al": 9.22, "Ca": 5.77, "N": 9.85, "O": 51.72, "Si": 23.44}, "how_its_cells_were_made": "The learned potential PET-MAD-S 1.6 cooled 6 melts of about 101 atoms (starting temperature 4000 to 4400 K) at 89 to 97 K/ps, with its pressure corrected to DFT's, to 45% of their starting temperature, and then to 300 K in a few ps. VASP, in r²SCAN+rVV10 without spin, then relaxed each glass's atoms and volume at 0 K. Springs kept the hot anions from pairing. So fast a quench leaves more disorder than a real glass has, and the composition may really crystallise or unmix.", "cell": "Number 3 of 6. One cell's values scatter about the glass's.", "atoms_in_the_cell": {"Al": 10, "Ca": 6, "N": 10, "O": 52, "Si": 23}, "structure": {"method": "A learned potential's quench, last relaxed in r²SCAN+rVV10 by our DFT code.", "cubic_cell_side_angstrom": 10.856, "positions_angstrom": {"Al": [[8.24, 4.62, 7.58], [2.45, 6.54, 1.23], [1.34, 3.17, 0.58], [8.87, 2.04, 7.03], [1.11, 2.82, 4.13], [3.44, 3.9, 2.12], [0.19, 8.23, 7.06], [8.64, 5.75, 0.55], [6.66, 8.3, 5.05], [8.94, 10.16, 8.71]], "Ca": [[3.47, 4.13, 5.66], [7.43, 9.06, 0.4], [10.83, 8.59, 0.43], [6.79, 4.89, 3.14], [9.06, 2.0, 0.14], [6.1, 10.38, 7.84]], "N": [[4.86, 4.32, 10.02], [5.22, 4.12, 7.2], [5.85, 6.58, 8.84], [2.46, 4.68, 0.66], [9.36, 5.37, 2.29], [10.16, 10.67, 10.06], [8.18, 2.94, 2.46], [0.15, 7.53, 5.4], [4.63, 0.8, 10.82], [1.74, 7.59, 7.85]], "O": [[6.05, 1.34, 3.52], [8.24, 6.34, 7.43], [3.06, 6.91, 4.79], [8.23, 0.63, 7.72], [10.23, 9.88, 4.58], [1.78, 0.88, 10.6], [6.13, 9.99, 5.02], [0.66, 1.3, 8.16], [5.63, 3.77, 4.68], [5.74, 6.95, 4.24], [3.5, 6.69, 10.43], [9.97, 9.34, 7.58], [0.64, 6.49, 1.0], [0.19, 5.53, 8.45], [4.19, 8.7, 8.89], [10.43, 3.65, 4.08], [4.31, 8.62, 3.04], [10.73, 3.03, 1.54], [2.73, 5.03, 8.6], [8.58, 0.72, 3.83], [6.44, 8.19, 6.76], [9.4, 4.58, 10.31], [7.23, 4.25, 8.88], [3.77, 6.07, 2.46], [6.99, 5.16, 0.77], [1.02, 5.97, 3.48], [10.14, 1.36, 5.93], [8.31, 8.04, 4.55], [5.52, 8.19, 0.29], [10.28, 7.94, 2.82], [2.74, 2.35, 1.38], [5.86, 1.54, 6.15], [2.19, 8.3, 1.57], [3.86, 0.49, 4.85], [1.86, 9.97, 8.81], [2.99, 10.74, 1.92], [7.78, 3.32, 6.34], [8.92, 7.44, 0.32], [9.63, 3.46, 7.95], [1.48, 10.85, 6.07], [2.57, 3.65, 3.63], [0.68, 3.22, 9.83], [5.16, 3.74, 1.82], [3.42, 9.42, 6.61], [7.09, 0.1, 9.9], [7.27, 0.55, 1.46], [2.2, 9.46, 4.06], [6.75, 2.56, 0.0], [7.69, 8.73, 8.85], [1.59, 2.62, 5.9], [0.51, 1.21, 3.66], [1.63, 5.46, 6.21]], "Si": [[6.23, 0.98, 0.1], [10.09, 0.58, 4.37], [10.48, 4.21, 9.21], [2.78, 10.25, 5.34], [2.91, 9.32, 2.58], [4.24, 7.11, 3.63], [1.63, 5.92, 7.8], [1.44, 6.54, 4.93], [9.87, 8.33, 4.37], [5.96, 3.94, 0.42], [9.67, 3.71, 2.65], [2.81, 8.9, 8.06], [4.86, 7.55, 9.89], [10.68, 6.38, 2.4], [5.74, 4.82, 8.62], [7.14, 7.42, 8.0], [5.5, 0.59, 4.83], [6.09, 3.22, 6.1], [0.86, 1.37, 6.58], [3.35, 5.02, 10.13], [0.82, 0.24, 9.43], [3.18, 0.92, 0.68], [7.52, 1.47, 2.83]]}}, "density": {"method": "The volume that VASP's r²SCAN+rVV10 gave after the learned potential's quench.", "known_error": "It was 4% from the measured density (root mean square) in 45 oxide glasses and dense films.", "g_per_cm3": 2.76}, "thermal_conductivity": {"method": "Calculated by the harmonic theory of Allen and Feldman, in r²SCAN+rVV10 without spin, by our plane-wave PAW DFT code. That relaxed the cell's atoms again at its volume, to 0.003 eV/Å, and found its force constants by perturbation theory, at 500 eV and Γ. They were interpolated to 4×4×4 wavevectors, with the long-ranged forces of the Born charges. A mode's diffusivity sums its couplings to the others by the heat flux, and we gave that sum's delta function a Gaussian's standard deviation of 1.5 meV, which is four spacings of the lower half of the modes. The modes have Bose–Einstein statistics, and the structure is frozen at every temperature. Anharmonicity, the long free paths of sound waves, any electrons' heat and a film's interfaces are left out.", "known_error": "It usually reads low, and it failed its check on films. For about 55 bulk oxide glasses at room temperature, it gave a median 0.8 of the measured value, and 0.65 to 1.1 for eight in ten. About a quarter of those were measured as diffusivities, which we multiplied by our own heat capacities. For 19 oxide and nitride films the median was 0.8 too, but that range was 0.5 to 1.6, and it predicted the changes between one laboratory's films no better than assuming none. In–Zn and In–Ga–Zn oxides read 0.45 to 0.75, and no oxide of Hf or Zr could be checked. Other temperatures are nearly unchecked, and the cold values can be much lower still, as Si₃N₄'s was at 100 K.", "cautions": ["Some of these results are doubtful; see the notes after them."], "at_300_k_w_per_m_k": 1.05, "along_x_y_and_z_at_300_k_w_per_m_k": [1.18, 1.06, 0.923], "by_temperature_w_per_m_k": {"100 K": 0.49, "150 K": 0.708, "200 K": 0.863, "250 K": 0.973, "300 K": 1.05, "400 K": 1.16, "500 K": 1.23, "600 K": 1.27}, "notes_on_the_results": {"cautions": ["In this cell, some interpolated modes away from Γ are imaginary, and are left out.", "In this cell, halving or doubling the Gaussian changes the value at 100 K by 12%."]}}, "dielectric_response": {"method": "Perturbation theory in r²SCAN+rVV10 by our DFT code, on a shifted 2×2×2 mesh, with the ions' part from the harmonic modes at Γ. One soft mode can dominate that part in a cell.", "known_error": "These weren't themselves checked against measurements. In 356 oxide cells both constants were a median 2% above those of a method in VASP, whose static constant erred by about 25% against measured oxides. That one was 1.6 to 1.8 times too high for five of nine films with much La or Zr, and only 0.4 to 0.6 of the four highest measured constants, those of Nb₂O₅, SrTa₂O₆, LaLuO₃ and a bismuth borate.", "electronic_dielectric_constant": 2.77, "static_dielectric_constant": 10.7, "mean_born_charges_e": {"Al": 2.74, "Ca": 2.37, "N": -2.11, "O": -1.8, "Si": 3.19}}, "run_times": ["r²SCAN+rVV10 relaxation, perturbation theory with a field and Allen–Feldman sums in our DFT code (101 atoms): 304 s on 16 vCPUs (AMD EPYC)."]}